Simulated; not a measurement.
{"formula": "V8Ga3", "space_group": "C2/m", "property": "magnetic moments under pressure", "method": {"name": "r²SCAN, from cells of slightly less and more volume with the shape and atoms relaxed, at 0 K", "program": "dft", "known_error": "In our tests of r²SCAN on three strongly magnetic metals, the net moment's fall with pressure was within 12% of the measured one in two of them, but three times too small in YFe₂, and in 29 crystals whose d ln m/d ln V was 1 or more, another meta-GGA found no magnetic order in half, and typically differed by a factor of two in the rest."}, "notes": ["The remaining notes are on the crystal's structure and ground state.", "r²SCAN can give a metal moments that are too large, or that the real one lacks, and can choose the wrong order."], "values": {"log_moment_slope_with_log_volume": 7.64, "hydrostatic_bulk_modulus_GPa": 142}, "structure": {"cell": {"a": 9.059, "b": 3.218, "c": 10.696, "beta": 104.45}, "sites": [["V", "4i", 0.1598, 0, 0.2655], ["V", "4i", 0.265, 0, 0.9055], ["V", "4i", 0.3639, 0, 0.5484], ["V", "4i", 0.4473, 0, 0.1787], ["Ga", "2a", 0, 0, 0], ["Ga", "4i", 0.1051, 0, 0.6419]], "relaxed_in": "r²SCAN", "starting_structure": "a calculated one from the Alexandria database"}, "ground_state": {"method": "r²SCAN", "program": "dft", "energy_above_hull_meV_per_atom": 65, "magnetic_order": "antiferromagnetic"}, "notes_on_the_results": {"notes": ["With 2% less and more volume (steps of 0.02 in ln V), and the shape and atoms relaxed, in the same magnetic order, the pressure changes by +2.98 and −2.72 GPa, which is a bulk modulus of 142 GPa. Each 1% of volume changes a by 0.32%, b by 0.34% and c by 0.35%, and the angles too.", "The integral of the spin density's size, which is 0.61 μB per atom, changes by −16.23% when squeezed and by +14.34% when stretched, so d ln m/d ln V is 7.64."]}, "run_times": {"this_property": ["r²SCAN relaxation in a fixed cell, 7 runs (11 atoms, 640 k-points, spin-polarised): from 86 s (2 steps) to 2.4 min (4 steps) on 16 vCPUs (AMD EPYC), summing to 13 min."]}}